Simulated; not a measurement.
{"property": "adsorption energy", "adsorbate": "W(CO)6", "adsorbate_name": "hexacarbonyltungsten", "adsorbate_formula": "C6O6W", "surface": "α-cristobalite SiO₂(101) with 4.9 single silanols per nm²", "series": ["Adsorption of the metal carbonyls on α-cristobalite SiO₂(101) with 4.9 single silanols per nm², changing the metal", "Adsorption of compounds of W on α-cristobalite SiO₂(101) with 4.9 single silanols per nm², changing the ligands", "Adsorption of W(CO)6 on hydroxylated crystalline oxides, changing the oxide", "Adsorption of W(CO)6 on hydroxylated SiO₂, changing its form and face", "Adsorption of W(CO)6 on the metals, nitrides and oxides that meet in selective deposition, changing the surface", "Adsorption of W(CO)6 on α-cristobalite SiO₂(101), changing how the surface is ended"], "definition": "The energy of the slab with one adsorbate, less those of the relaxed clean slab and the free adsorbate, so that a negative one means binding. It has no zero-point, thermal or spin–orbit term.", "method": "Plane-wave PAW DFT in our DFT code, with a dipole correction and Gaussian smearing of 0.01 eV, extrapolated to none. r²SCAN+rVV10 relaxed the slabs at a cutoff of 570 eV with the Γ point. rev-vdW-DF2, RPBE-D3, HSE06-D3 and ωB97M-V are self-consistent single points on those structures, at 510 eV (570 for ωB97M-V). D3 is the dftd3 library's, with zero damping for RPBE and Becke–Johnson damping for HSE06. VASP 6.6.1 repeated the main single points at 600 eV, from two starts of the spins and with a free moment. The free adsorbate is in a box, at Γ, relaxed from a conformer that the learned potential OrbMol chose. Our DFT code's cutoffs are the middle of a smooth edge, and its single points have its search for lower electronic states. The slab's runs have no spin, and that with the adsorbate was tested for a magnetic state.", "slab": "The slab was cut from the bulk crystal, with two sheets of tetrahedra. Its lowest layers are held at the bulk's places, and their cut bonds are capped with H. Its top was annealed with the learned potential PET-MAD-S 1.6, and r²SCAN+rVV10 then chose among several forms. Its cell has 64 O, 32 Si and 16 H, and one adsorbate on one side, which is 0.61 per nm².", "search": "The learned potential PET-MAD with D3 and another learned potential proposed poses from 240 starts and 58 further moves. DFT took a few steps in 10 trials, and went on to relax 4. The search was for the whole molecule, and didn't look for its reactions, whose products may lie much lower. Starts were put in contact, so a barrier may lie between the gas and a structure here.", "known_errors": "Against 14 measured energies of small molecules on hydroxylated silica, r²SCAN+rVV10 failed our check. It missed them by 0.51 eV on average (95% of their mean), mostly binding too strongly, and changes between like cases by 0.30 eV (326%). The other methods' errors in the energies were 83% in rev-vdW-DF2, 78% in RPBE-D3, 101% in HSE06-D3 and 93% in ωB97M-V. All but one of those cases set a powder against the best site of a small patch of glass, which has deep hollows and strained Si. They leave out additions across a Si–O bond, by a rule made after the first results. On quartz, the one crystal, r²SCAN+rVV10's error was 5%. None of those adsorbates had W. In 76 adsorptions of molecules on silicon and, less often, its oxide and nitride, mostly weak ones, the mean differences from our values corrected to CCSD(T) were 8% (0.05 eV) for r²SCAN+rVV10, 10% for rev-vdW-DF2, 12% for ωB97M-V, 15% for RPBE-D3 and 17% for HSE06-D3. In 70 random cases, two searches that were at least as thorough as this one differed by over 0.05 eV in five (by up to 1.2 eV, or about 50%), and in a sixth only one of them found a minimum with the molecule whole. So a lower structure is missed in a few per cent or more. In 25 cases, 1.3 to 2 times the area moved the energy by 0.02 eV on average (1%), and 0.19 at most. In 27 cases on nine crystalline faces, a slab half as thick again moved it by 0.01 eV on average (1%) and 0.08 at most, but on rutile TiO₂(110) the thickness moved it by up to 0.3 eV (12%).", "notes": ["Relaxed again without the adsorbate, the slab ended 0.04 eV below its first form in r²SCAN+rVV10, and the energies count from that lower one."], "adsorption_energy_eV": {"r²SCAN+rVV10": -0.57, "rev-vdW-DF2": -0.44, "RPBE-D3": -0.48, "HSE06-D3": -0.63, "ωB97M-V": -0.59, "r²SCAN+rVV10 in VASP": -0.58}, "agreement": "The 5 functionals agree on the sign. They span 0.19 eV, or 33% of r²SCAN+rVV10's value.", "log10_of_the_desorption_rate_per_s": {"about": "Only an estimate, which takes the binding energy for the barrier. Its prefactor of 1e16 per second is assumed, and could be off by two or three powers of ten. Each 0.1 eV of error in the energy is about another, and r²SCAN+rVV10 mostly binds too strongly, so the true rate is probably higher, and may lie outside the range. A reaction may come first.", "150 °C": {"r²SCAN+rVV10": 9, "range_over_the_functionals": [8, 11]}, "300 °C": {"r²SCAN+rVV10": 11, "range_over_the_functionals": [10, 12]}}, "in_r²SCAN+rVV10": {"geometry": {"about": "A bond here is a distance within 0.4 Å of the sum of two covalent radii, or 0.3 Å with H.", "binding": "No atom of it is within bonding distance of the surface, and it has no ordinary hydrogen bond.", "pair_that_comes_nearest_to_a_bond_ang": {"adsorbate O to surface H": 2.49}, "height_of_its_lowest_O_over_the_outermost_O_ang": 0.55, "largest_move_in_the_slab_but_for_H_ang": {"O": 1.41}, "shortest_distance_to_its_periodic_images_ang": 8.78}, "parts_of_the_energy_eV": {"straining_the_slab": 0.02, "straining_the_adsorbate": 0.01, "joining_the_two_in_those_shapes": -0.6}, "rVV10's_term_within_the_whole_eV": -0.37, "bader_charges_e": {"net_on_the_adsorbate's_atoms": -0.01}, "dipole_of_the_free_adsorbate_debye": 0.0, "shift_of_the_vacuum_level_on_adsorption_eV": 0.02, "other_relaxed_structures": [{"binding": "No atom of it is within bonding distance of the surface, and it has no ordinary hydrogen bond.", "energy_from_the_same_zero_eV": -0.52}, {"binding": "No atom of it is within bonding distance of the surface. It accepts 1 hydrogen bond.", "energy_from_the_same_zero_eV": -0.48}], "structure": {"about": "In Å, from the slab's nearest atom, with z along the outward normal.", "cell_ang": [[12.857, 0.0, 0.0], [-2.052, 12.692, 0.0], [0.0, 0.0, 29.0]], "adsorbate": ["W -3.59 -3.37 2.37", "C -4.42 -2.21 3.84", "O -4.87 -1.56 4.67", "C -4.95 -2.59 1.05", "O -5.74 -2.16 0.35", "C -4.92 -4.88 2.77", "O -5.66 -5.73 2.97", "C -2.25 -1.90 1.92", "O -1.50 -1.08 1.68", "C -2.29 -4.14 3.76", "O -1.57 -4.57 4.53", "C -2.72 -4.56 0.95", "O -2.21 -5.25 0.20"], "nearest_atoms_of_the_slab": ["H 0.00 0.00 0.00", "H -2.66 0.31 -0.51", "O -0.49 0.75 -0.35", "O -4.24 -3.95 -1.69", "O -0.49 -7.11 -1.68", "O -3.10 -7.22 -2.11", "O -0.66 -4.61 -2.56", "O -4.38 -1.44 -2.54", "O 0.07 -2.80 -0.65", "O -6.84 -4.08 -2.10", "H -5.46 -6.58 -0.21", "O -7.95 -0.76 -1.67", "O -5.81 -5.69 -0.36", "O -3.62 0.37 -0.64", "Si -1.78 -8.08 -1.76", "Si -5.51 -4.95 -1.77", "O -2.06 -2.50 -2.07", "O -2.14 -8.80 -0.34", "H -9.11 -3.31 -0.14", "Si -0.55 -3.06 -2.12", "Si -4.25 0.11 -2.11", "O -5.76 0.68 -2.08", "Si -3.55 -2.82 -2.62", "Si 0.18 -5.98 -2.63", "H 1.03 -2.89 -0.51"]}}, "orbital_levels_from_the_vacuum_eV": {"about": "A thin slab's edges differ from a thick crystal's, and may be those of either face. An empty level within 1.2 eV of the vacuum is left out.", "r²SCAN+rVV10": {"free_adsorbate": {"highest_filled": -6.6, "lowest_empty": -2.74}, "clean_slab_on_the_mesh": {"highest_filled": -8.39, "lowest_empty": -1.67}, "with_the_adsorbate_on_the_mesh": {"highest_filled": -6.56, "lowest_empty": -2.76, "shares_of_those_on_the_adsorbate": [1.0, 0.99]}}, "HSE06": {"free_adsorbate": {"highest_filled": -6.92, "lowest_empty": -2.38}, "clean_slab_on_the_mesh": {"highest_filled": -9.27, "lowest_empty": -1.48}, "with_the_adsorbate_on_the_mesh": {"highest_filled": -6.86, "lowest_empty": -2.38, "shares_of_those_on_the_adsorbate": [1.0, 0.99]}}}, "runs_below": "They are those on the slab with its adsorbate, and any that ran out of memory. The references' had like inputs, and are left out with their warnings. The first steps were stopped after six on purpose, which our DFT code can call a failure.", "run_times": ["relaxations with a learned potential, and not DFT (125 atoms): 42 s on one shared H100.", "search for poses with the learned potential PET-MAD-S 1.6.0 and D3 (125 atoms): 1,727 s on 16 vCPUs (AMD EPYC).", "r²SCAN+rVV10 first steps from several poses in our DFT code, 3 runs (125 atoms): 174 to 619 s each on 8 vCPUs (AMD EPYC).", "r²SCAN+rVV10 relaxation in our DFT code, 4 runs (125 atoms): 43 to 272 s each on 8 vCPUs (AMD EPYC).", "r²SCAN+rVV10 single point in our DFT code, 3 runs (125 atoms): 210 to 281 s each on 8 vCPUs (AMD EPYC).", "rev-vdW-DF2 and RPBE single points in our DFT code (125 atoms): 47 s on 8 vCPUs (AMD EPYC).", "HSE06 single point in our DFT code (125 atoms): 12 s on one H200.", "ωB97M-V single point in our DFT code (125 atoms): 29 s on one H200."]}